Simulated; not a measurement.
{"formula": "La6AsSe2S3", "space_group": "C2/m", "property": "plasma frequency and Fermi velocity", "method": {"name": "r²SCAN+rVV10", "program": "The DFT code and BoltzTraP2 26.3.1", "known_error": "In our tests on 28 metals, its plasma frequencies missed the measured ones by 13% in the median and were mostly too high, most of all in the magnets Fe and FeSn, at 1.7 and 2.6 times the measured."}, "notes": ["BoltzTraP2 interpolated the bands from 3979 irreducible k-points. The sums over the Fermi surface are at 300 K, without spin–orbit coupling. The plasma frequency is Drude's, unscreened. All electrons are taken to have one mean free path λ, which isn't calculated. Correlations that make electrons heavier are left out."], "values": {"plasma_frequency_eV": 3.67, "rms_fermi_velocity_1e5_m_per_s": 5.47, "resistivity_times_mean_free_path_1e-16_ohm_m2": 21.1, "lowest_plasma_frequency_eV": 3.19, "highest_plasma_frequency_eV": 3.9, "resistivity_times_mean_free_path_along_best_axis_1e-16_ohm_m2": 19.0, "resistivity_times_mean_free_path_along_worst_axis_1e-16_ohm_m2": 26.1}, "structure": {"cell": {"a": 18.461, "b": 4.235, "c": 8.475, "beta": 103.35}, "sites": [["La", "4i", 0.1622, 0, 0.592], ["La", "4i", 0.1677, 0, 0.0733], ["La", "4i", 0.497, 0, 0.2521], ["As", "2a", 0, 0, 0], ["Se", "4i", 0.3322, 0, 0.665], ["S", "2c", 0, 0, 0.5], ["S", "4i", 0.333, 0, 0.1672]], "relaxed_in": "r²SCAN+rVV10", "starting_structure": "a calculated one from the Alexandria database"}, "ground_state": {"method": "r²SCAN+rVV10", "program": "dft", "energy_above_hull_meV_per_atom": 9, "magnetic_order": "none"}, "notes_on_the_results": {"notes": ["The plasma frequency is 3.19 eV at 21° from [10−1] and 3.90 across that direction, with a root mean square of 3.67. On their own k-mesh, these sums have 0.46 states per eV and atom at the Fermi level.", "The resistivity times λ is 19.0 × 10⁻¹⁶ Ω m² along b, 19.4 at 19° from [101] and 26.1 at 22° from [10−1], with a harmonic mean of 21.1."]}, "run_times": {"this_property": ["r²SCAN+rVV10 single point with band energies, 11 runs (12 atoms, 135 k-points): from 17 s (bands at 80 k-points) to 82 s (bands at 1,453 k-points) on 16 vCPUs (AMD EPYC), summing to 8.2 min.", "BoltzTraP2, band interpolation and Boltzmann transport, 4 runs (12 atoms, 6 bands): from 3 s (80 irreducible k-points) to 9 s (1,453 irreducible k-points) on 4 vCPUs (Intel Xeon), summing to 19 s.", "BoltzTraP2, band interpolation and Boltzmann transport (12 atoms, 6 bands, 3,979 irreducible k-points): 47 s on 32 vCPUs (AMD EPYC).", "Together these used 2.6 vCPU-hours."]}}